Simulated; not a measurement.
{"series": "on hydroxylated monoclinic HfO₂(001), with 7.6 bridging OH per nm²: first AlL₃ binds at O–H and loses L as HL; and in this step H₂O replaces the grafted group's L with OH, releasing HL", "what_changes": "the ligand L", "about": "These values are gathered from the members' own records, and the series may have further members that aren't given here. A pair of members is compared in the methods that have both. The methods disagree on it if two put it in opposite orders, each by more than any stated margin, and it's otherwise too close to tell if one is within that margin. Signs are counted likewise. A percentage is null where the mean size is within the margin. Agreement between methods doesn't show that they're right.", "quantities": [{"quantity": "the barrier from the lowest earlier minimum on the surface to the saddle, in eV", "methods_and_checks": ["Plane-wave PAW DFT on slabs in VASP 6.6.1, with no zero-point terms. A learned potential proposed the structures, r²SCAN+rVV10 converged them, and any other method is a single point on those. This sort of step missed our check against measurements. Against 4 measured apparent activation energies, of silanes with silica's OH and of water with Al–CH₃, with zero-point terms added, r²SCAN+rVV10 was off by 0.27 eV on average (31% of their mean size), and too low in 2. On the same structures the error was 0.26 eV (30%) in HSE06-D3(BJ), 0.28 eV (33%) in rev-vdW-DF2, 0.48 eV (56%) in RPBE. Of 5 differences over 0.3 eV between those cases, r²SCAN+rVV10 had the right sign in 3, and was off by 0.45 eV (55%) on average. One reference was measured in supercritical CO₂, and one is our slope through two measured rates. No barrier of a metal precursor, or on a nitride, was checked. As a rough test of energies, one molecule's ligand exchanges in r²SCAN+rVV10 released this share of a whole cycle's measured heat, which includes the film's condensation: 72% for Al₂O₃. These checks, and any counts of repeated searches, are from calculations in our DFT code, another code. On our DFT code's structures for 81 cases, VASP's barriers and energies differed from that code's by a mean 0.016 eV in r²SCAN+rVV10 (1.4% of their mean size), by 0.009 eV or less in HSE06-D3(BJ) and RPBE (under 1%), and by 0.031 eV in rev-vdW-DF2 (3%). In the 38 quickest of 64 cases that were repeated whole, r²SCAN+rVV10's values differed by a median 0.013 eV (1%). But three of those searches ended with another path or site, and had values up to fourfold, or 1.5 eV, apart. RPBE has no dispersion term, so can put a state that dispersion binds, as it does a large adsorbed molecule, far too high. The methods' agreement is therefore also counted without it."], "members": [{"member": "Cl", "note": "Only a part of the step has a saddle."}, {"member": "Et", "note": "Its own record lists a doubt. It counts from the gas bound at another site.", "r²SCAN+rVV10": 0.68, "HSE06-D3(BJ)": 0.76, "rev-vdW-DF2": 0.68, "RPBE": 0.69}, {"member": "Me", "note": "Its own record lists a doubt. It counts from the gas bound at another site.", "r²SCAN+rVV10": 1.14, "HSE06-D3(BJ)": 1.17, "rev-vdW-DF2": 1.08, "RPBE": 1.11}], "agreement": {"margin": 0.03, "all methods but RPBE": {"on_each_member's_sign": {"agree": 2, "disagree": 0}, "on_each_pair's_order": {"agree": 1, "disagree": 0}}, "all methods": {"on_each_member's_sign": {"agree": 2, "disagree": 0}, "on_each_pair's_order": {"agree": 1, "disagree": 0}}, "HSE06-D3(BJ) against r²SCAN+rVV10": {"on_each_member's_sign": {"agree": 2, "disagree": 0}, "on_each_pair's_order": {"agree": 1, "disagree": 0}, "mean_difference": 0.055, "mean_absolute_difference_as_percent_of_the_mean_size": 6.0, "mean_absolute_difference_in_changes_between_members_as_percent_of_their_mean_size": 10.9}, "rev-vdW-DF2 against r²SCAN+rVV10": {"on_each_member's_sign": {"agree": 2, "disagree": 0}, "on_each_pair's_order": {"agree": 1, "disagree": 0}, "mean_difference": -0.03, "mean_absolute_difference_as_percent_of_the_mean_size": 3.3, "mean_absolute_difference_in_changes_between_members_as_percent_of_their_mean_size": 13.0}, "RPBE against r²SCAN+rVV10": {"on_each_member's_sign": {"agree": 2, "disagree": 0}, "on_each_pair's_order": {"agree": 1, "disagree": 0}, "mean_difference": -0.01, "mean_absolute_difference_as_percent_of_the_mean_size": 2.2, "mean_absolute_difference_in_changes_between_members_as_percent_of_their_mean_size": 8.7}}}, {"quantity": "the largest rise on the whole way from the reactants to the products, any desorption included, in eV", "methods_and_checks": ["Plane-wave PAW DFT on slabs in VASP 6.6.1, with no zero-point terms. A learned potential proposed the structures, r²SCAN+rVV10 converged them, and any other method is a single point on those. This sort of step missed our check against measurements. Against 4 measured apparent activation energies, of silanes with silica's OH and of water with Al–CH₃, with zero-point terms added, r²SCAN+rVV10 was off by 0.27 eV on average (31% of their mean size), and too low in 2. On the same structures the error was 0.26 eV (30%) in HSE06-D3(BJ), 0.28 eV (33%) in rev-vdW-DF2, 0.48 eV (56%) in RPBE. Of 5 differences over 0.3 eV between those cases, r²SCAN+rVV10 had the right sign in 3, and was off by 0.45 eV (55%) on average. One reference was measured in supercritical CO₂, and one is our slope through two measured rates. No barrier of a metal precursor, or on a nitride, was checked. As a rough test of energies, one molecule's ligand exchanges in r²SCAN+rVV10 released this share of a whole cycle's measured heat, which includes the film's condensation: 72% for Al₂O₃. These checks, and any counts of repeated searches, are from calculations in our DFT code, another code. On our DFT code's structures for 81 cases, VASP's barriers and energies differed from that code's by a mean 0.016 eV in r²SCAN+rVV10 (1.4% of their mean size), by 0.009 eV or less in HSE06-D3(BJ) and RPBE (under 1%), and by 0.031 eV in rev-vdW-DF2 (3%). In the 38 quickest of 64 cases that were repeated whole, r²SCAN+rVV10's values differed by a median 0.013 eV (1%). But three of those searches ended with another path or site, and had values up to fourfold, or 1.5 eV, apart. RPBE has no dispersion term, so can put a state that dispersion binds, as it does a large adsorbed molecule, far too high. The methods' agreement is therefore also counted without it."], "members": [{"member": "Cl", "note": "Its own record lists a doubt. It counts from the gas bound at another site.", "r²SCAN+rVV10": 1.47, "HSE06-D3(BJ)": 1.45, "rev-vdW-DF2": 1.29, "RPBE": 0.71}, {"member": "Et", "note": "Its own record lists a doubt. It counts from the gas bound at another site.", "r²SCAN+rVV10": 0.68, "HSE06-D3(BJ)": 0.76, "rev-vdW-DF2": 0.68, "RPBE": 0.69}, {"member": "Me", "note": "Its own record lists a doubt. It counts from the gas bound at another site.", "r²SCAN+rVV10": 1.14, "HSE06-D3(BJ)": 1.17, "rev-vdW-DF2": 1.08, "RPBE": 1.11}], "agreement": {"margin": 0.03, "all methods but RPBE": {"on_each_member's_sign": {"agree": 3, "disagree": 0}, "on_each_pair's_order": {"agree": 3, "disagree": 0}}, "all methods": {"on_each_member's_sign": {"agree": 3, "disagree": 0}, "on_each_pair's_order": {"agree": 1, "disagree": 1, "too_close_to_tell": 1}}, "HSE06-D3(BJ) against r²SCAN+rVV10": {"on_each_member's_sign": {"agree": 3, "disagree": 0}, "on_each_pair's_order": {"agree": 3, "disagree": 0}, "mean_difference": 0.03, "mean_absolute_difference_as_percent_of_the_mean_size": 4.0, "mean_absolute_difference_in_changes_between_members_as_percent_of_their_mean_size": 12.7}, "rev-vdW-DF2 against r²SCAN+rVV10": {"on_each_member's_sign": {"agree": 3, "disagree": 0}, "on_each_pair's_order": {"agree": 3, "disagree": 0}, "mean_difference": -0.08, "mean_absolute_difference_as_percent_of_the_mean_size": 7.3, "mean_absolute_difference_in_changes_between_members_as_percent_of_their_mean_size": 22.8}, "RPBE against r²SCAN+rVV10": {"on_each_member's_sign": {"agree": 3, "disagree": 0}, "on_each_pair's_order": {"agree": 1, "disagree": 1, "too_close_to_tell": 1}, "mean_difference": -0.26, "mean_absolute_difference_as_percent_of_the_mean_size": 24.3, "mean_absolute_difference_in_changes_between_members_as_percent_of_their_mean_size": 97.5}}}, {"quantity": "the saddle's energy from the gas, in eV", "methods_and_checks": ["Plane-wave PAW DFT on slabs in VASP 6.6.1, with no zero-point terms. A learned potential proposed the structures, r²SCAN+rVV10 converged them, and any other method is a single point on those. This sort of step missed our check against measurements. Against 4 measured apparent activation energies, of silanes with silica's OH and of water with Al–CH₃, with zero-point terms added, r²SCAN+rVV10 was off by 0.27 eV on average (31% of their mean size), and too low in 2. On the same structures the error was 0.26 eV (30%) in HSE06-D3(BJ), 0.28 eV (33%) in rev-vdW-DF2, 0.48 eV (56%) in RPBE. Of 5 differences over 0.3 eV between those cases, r²SCAN+rVV10 had the right sign in 3, and was off by 0.45 eV (55%) on average. One reference was measured in supercritical CO₂, and one is our slope through two measured rates. No barrier of a metal precursor, or on a nitride, was checked. As a rough test of energies, one molecule's ligand exchanges in r²SCAN+rVV10 released this share of a whole cycle's measured heat, which includes the film's condensation: 72% for Al₂O₃. These checks, and any counts of repeated searches, are from calculations in our DFT code, another code. On our DFT code's structures for 81 cases, VASP's barriers and energies differed from that code's by a mean 0.016 eV in r²SCAN+rVV10 (1.4% of their mean size), by 0.009 eV or less in HSE06-D3(BJ) and RPBE (under 1%), and by 0.031 eV in rev-vdW-DF2 (3%). In the 38 quickest of 64 cases that were repeated whole, r²SCAN+rVV10's values differed by a median 0.013 eV (1%). But three of those searches ended with another path or site, and had values up to fourfold, or 1.5 eV, apart. RPBE has no dispersion term, so can put a state that dispersion binds, as it does a large adsorbed molecule, far too high. The methods' agreement is therefore also counted without it."], "members": [{"member": "Cl", "note": "Only a part of the step has a saddle."}, {"member": "Et", "note": "Its own record lists a doubt.", "r²SCAN+rVV10": -0.37, "HSE06-D3(BJ)": -0.16, "rev-vdW-DF2": -0.22, "RPBE": 0.37}, {"member": "Me", "note": "Its own record lists a doubt.", "r²SCAN+rVV10": -0.01, "HSE06-D3(BJ)": 0.17, "rev-vdW-DF2": 0.09, "RPBE": 0.74}], "agreement": {"margin": 0.03, "all methods but RPBE": {"on_each_member's_sign": {"agree": 1, "disagree": 0, "too_close_to_tell": 1}, "on_each_pair's_order": {"agree": 1, "disagree": 0}}, "all methods": {"on_each_member's_sign": {"agree": 0, "disagree": 1, "too_close_to_tell": 1}, "on_each_pair's_order": {"agree": 1, "disagree": 0}}, "HSE06-D3(BJ) against r²SCAN+rVV10": {"on_each_member's_sign": {"agree": 1, "disagree": 0, "too_close_to_tell": 1}, "on_each_pair's_order": {"agree": 1, "disagree": 0}, "mean_difference": 0.195, "mean_absolute_difference_as_percent_of_the_mean_size": 102.6, "mean_absolute_difference_in_changes_between_members_as_percent_of_their_mean_size": 8.3}, "rev-vdW-DF2 against r²SCAN+rVV10": {"on_each_member's_sign": {"agree": 1, "disagree": 0, "too_close_to_tell": 1}, "on_each_pair's_order": {"agree": 1, "disagree": 0}, "mean_difference": 0.125, "mean_absolute_difference_as_percent_of_the_mean_size": 65.8, "mean_absolute_difference_in_changes_between_members_as_percent_of_their_mean_size": 13.9}, "RPBE against r²SCAN+rVV10": {"on_each_member's_sign": {"agree": 0, "disagree": 1, "too_close_to_tell": 1}, "on_each_pair's_order": {"agree": 1, "disagree": 0}, "mean_difference": 0.745, "mean_absolute_difference_as_percent_of_the_mean_size": 392.1, "mean_absolute_difference_in_changes_between_members_as_percent_of_their_mean_size": 2.8}}}, {"quantity": "the adsorption energy, in eV", "methods_and_checks": ["Plane-wave PAW DFT on slabs in VASP 6.6.1, with no zero-point terms. A learned potential proposed the structures, r²SCAN+rVV10 converged them, and any other method is a single point on those. This sort of step missed our check against measurements. Against 4 measured apparent activation energies, of silanes with silica's OH and of water with Al–CH₃, with zero-point terms added, r²SCAN+rVV10 was off by 0.27 eV on average (31% of their mean size), and too low in 2. On the same structures the error was 0.26 eV (30%) in HSE06-D3(BJ), 0.28 eV (33%) in rev-vdW-DF2, 0.48 eV (56%) in RPBE. Of 5 differences over 0.3 eV between those cases, r²SCAN+rVV10 had the right sign in 3, and was off by 0.45 eV (55%) on average. One reference was measured in supercritical CO₂, and one is our slope through two measured rates. No barrier of a metal precursor, or on a nitride, was checked. As a rough test of energies, one molecule's ligand exchanges in r²SCAN+rVV10 released this share of a whole cycle's measured heat, which includes the film's condensation: 72% for Al₂O₃. These checks, and any counts of repeated searches, are from calculations in our DFT code, another code. On our DFT code's structures for 81 cases, VASP's barriers and energies differed from that code's by a mean 0.016 eV in r²SCAN+rVV10 (1.4% of their mean size), by 0.009 eV or less in HSE06-D3(BJ) and RPBE (under 1%), and by 0.031 eV in rev-vdW-DF2 (3%). In the 38 quickest of 64 cases that were repeated whole, r²SCAN+rVV10's values differed by a median 0.013 eV (1%). But three of those searches ended with another path or site, and had values up to fourfold, or 1.5 eV, apart. RPBE has no dispersion term, so can put a state that dispersion binds, as it does a large adsorbed molecule, far too high. The methods' agreement is therefore also counted without it."], "members": [{"member": "Cl", "note": "Its own record lists a doubt.", "r²SCAN+rVV10": -1.2, "HSE06-D3(BJ)": -1.07, "rev-vdW-DF2": -1.03, "RPBE": -0.44}, {"member": "Et", "note": "Its own record lists a doubt.", "r²SCAN+rVV10": -1.05, "HSE06-D3(BJ)": -0.92, "rev-vdW-DF2": -0.9, "RPBE": -0.32}, {"member": "Me", "note": "Its own record lists a doubt.", "r²SCAN+rVV10": -1.14, "HSE06-D3(BJ)": -1.0, "rev-vdW-DF2": -0.98, "RPBE": -0.36}], "agreement": {"margin": 0.03, "all methods but RPBE": {"on_each_member's_sign": {"agree": 3, "disagree": 0}, "on_each_pair's_order": {"agree": 3, "disagree": 0}}, "all methods": {"on_each_member's_sign": {"agree": 3, "disagree": 0}, "on_each_pair's_order": {"agree": 3, "disagree": 0}}, "HSE06-D3(BJ) against r²SCAN+rVV10": {"on_each_member's_sign": {"agree": 3, "disagree": 0}, "on_each_pair's_order": {"agree": 3, "disagree": 0}, "mean_difference": 0.133, "mean_absolute_difference_as_percent_of_the_mean_size": 11.8, "mean_absolute_difference_in_changes_between_members_as_percent_of_their_mean_size": 6.7}, "rev-vdW-DF2 against r²SCAN+rVV10": {"on_each_member's_sign": {"agree": 3, "disagree": 0}, "on_each_pair's_order": {"agree": 3, "disagree": 0}, "mean_difference": 0.16, "mean_absolute_difference_as_percent_of_the_mean_size": 14.2, "mean_absolute_difference_in_changes_between_members_as_percent_of_their_mean_size": 13.3}, "RPBE against r²SCAN+rVV10": {"on_each_member's_sign": {"agree": 3, "disagree": 0}, "on_each_pair's_order": {"agree": 3, "disagree": 0}, "mean_difference": 0.757, "mean_absolute_difference_as_percent_of_the_mean_size": 67.0, "mean_absolute_difference_in_changes_between_members_as_percent_of_their_mean_size": 33.3}}}, {"quantity": "the reaction energy, in eV", "methods_and_checks": ["Plane-wave PAW DFT on slabs in VASP 6.6.1, with no zero-point terms. A learned potential proposed the structures, r²SCAN+rVV10 converged them, and any other method is a single point on those. This sort of step missed our check against measurements. Against 4 measured apparent activation energies, of silanes with silica's OH and of water with Al–CH₃, with zero-point terms added, r²SCAN+rVV10 was off by 0.27 eV on average (31% of their mean size), and too low in 2. On the same structures the error was 0.26 eV (30%) in HSE06-D3(BJ), 0.28 eV (33%) in rev-vdW-DF2, 0.48 eV (56%) in RPBE. Of 5 differences over 0.3 eV between those cases, r²SCAN+rVV10 had the right sign in 3, and was off by 0.45 eV (55%) on average. One reference was measured in supercritical CO₂, and one is our slope through two measured rates. No barrier of a metal precursor, or on a nitride, was checked. As a rough test of energies, one molecule's ligand exchanges in r²SCAN+rVV10 released this share of a whole cycle's measured heat, which includes the film's condensation: 72% for Al₂O₃. These checks, and any counts of repeated searches, are from calculations in our DFT code, another code. On our DFT code's structures for 81 cases, VASP's barriers and energies differed from that code's by a mean 0.016 eV in r²SCAN+rVV10 (1.4% of their mean size), by 0.009 eV or less in HSE06-D3(BJ) and RPBE (under 1%), and by 0.031 eV in rev-vdW-DF2 (3%). In the 38 quickest of 64 cases that were repeated whole, r²SCAN+rVV10's values differed by a median 0.013 eV (1%). But three of those searches ended with another path or site, and had values up to fourfold, or 1.5 eV, apart. RPBE has no dispersion term, so can put a state that dispersion binds, as it does a large adsorbed molecule, far too high. The methods' agreement is therefore also counted without it."], "members": [{"member": "Cl", "note": "Its own record lists a doubt.", "r²SCAN+rVV10": -0.17, "HSE06-D3(BJ)": -0.04, "rev-vdW-DF2": -0.13, "RPBE": -0.18}, {"member": "Et", "note": "Its own record lists a doubt.", "r²SCAN+rVV10": -2.33, "HSE06-D3(BJ)": -2.11, "rev-vdW-DF2": -2.2, "RPBE": -2.34}, {"member": "Me", "note": "Its own record lists a doubt.", "r²SCAN+rVV10": -2.58, "HSE06-D3(BJ)": -2.41, "rev-vdW-DF2": -2.47, "RPBE": -2.55}], "agreement": {"margin": 0.03, "all methods but RPBE": {"on_each_member's_sign": {"agree": 3, "disagree": 0}, "on_each_pair's_order": {"agree": 3, "disagree": 0}}, "all methods": {"on_each_member's_sign": {"agree": 3, "disagree": 0}, "on_each_pair's_order": {"agree": 3, "disagree": 0}}, "HSE06-D3(BJ) against r²SCAN+rVV10": {"on_each_member's_sign": {"agree": 3, "disagree": 0}, "on_each_pair's_order": {"agree": 3, "disagree": 0}, "mean_difference": 0.173, "mean_absolute_difference_as_percent_of_the_mean_size": 10.2, "mean_absolute_difference_in_changes_between_members_as_percent_of_their_mean_size": 3.7}, "rev-vdW-DF2 against r²SCAN+rVV10": {"on_each_member's_sign": {"agree": 3, "disagree": 0}, "on_each_pair's_order": {"agree": 3, "disagree": 0}, "mean_difference": 0.0933, "mean_absolute_difference_as_percent_of_the_mean_size": 5.5, "mean_absolute_difference_in_changes_between_members_as_percent_of_their_mean_size": 3.7}, "RPBE against r²SCAN+rVV10": {"on_each_member's_sign": {"agree": 3, "disagree": 0}, "on_each_pair's_order": {"agree": 3, "disagree": 0}, "mean_difference": 0.00333, "mean_absolute_difference_as_percent_of_the_mean_size": 1.0, "mean_absolute_difference_in_changes_between_members_as_percent_of_their_mean_size": 1.7}}}]}